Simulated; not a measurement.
{"formula": "GaF3", "space_group": "Pnma", "property": "spin–orbit splittings at the band edges", "method": {"name": "r²SCAN with spin–orbit coupling", "program": "dft", "known_error": "In our tests on 11 semiconductors with no atom heavier than tellurium, r²SCAN's split-off energies were typically 5% under the measured ones (in Carrier and Wei, arXiv:cond-mat/0403409), while its gaps are usually too narrow, and its spin splittings have had only one test against measurement (Sakano et al., arXiv:1205.3005)."}, "notes": ["The bands, and so the gap, were made self-consistent with spin–orbit coupling, with no atom moved.", "The crystal has an inversion, which with time reversal keeps every level twofold, so no band's spins are split.", "The remaining notes are on the crystal's structure and ground state.", "The gap of a halide in r²SCAN is typically 25 to 35% too narrow, by our tests."], "structure": {"cell": {"a": 5.217, "b": 7.247, "c": 5.004}, "sites": [["Ga", "4a", 0, 0, 0], ["F", "4c", 0.0214, 0.25, 0.106], ["F", "8d", 0.1989, 0.0524, 0.6941]], "relaxed_in": "r²SCAN", "starting_structure": "a calculated one from the Open Quantum Materials Database"}, "values": {"r²SCAN_gap_without_the_coupling_eV": 6.18, "r²SCAN_gap_with_the_coupling_eV": 6.17, "valence_top_at": "Γ", "conduction_bottom_at": "Γ", "valence_spin_splitting_meV": 0, "valence_spin_splitting_coefficient_α_eV_Å": 0, "conduction_spin_splitting_meV": 0, "conduction_spin_splitting_coefficient_α_eV_Å": 0}, "measured": ["Measured on GaF3 (rhombohedral, R-3c): band gap 9.6 eV.", "Measured on GaF3 (R-3c): band gap 9.8 eV."], "ground_state": {"method": "r²SCAN", "program": "dft", "energy_above_hull_meV_per_atom": 0, "magnetic_order": "none"}, "notes_on_the_results": {"notes": ["Without the coupling, neither edge is a threefold level that lies clear of the other bands, so no split-off energy is given.", "The remaining notes are on the crystal's structure and ground state.", "The crystal's relaxation began in space group Pna2_1 with 16 atoms in the primitive cell, and ended within 0.03 Å of the higher symmetry of space group Pnma."]}, "run_times": {"this_property": ["r²SCAN+SOC single point with band energies (16 atoms, 72 k-points, with a search for the band edges over many further k-points): 15 s on 16 vCPUs (Intel Xeon)."]}}